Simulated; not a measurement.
{"formula": "LiNiF4", "space_group": "P2_1/c", "property": "refractive index and optical absorption", "method": {"name": "r²SCAN+U by independent particles, moved to HSE06's gap, without excitons, local fields, phonons or spin–orbit coupling", "program": "dft", "known_error": "We have no test on magnets, and in our tests on 54 other crystals with direct gaps over 1.2 eV, it missed the refractive index measured below the gap by 3% on average."}, "notes": ["The onsets share the error of HSE06's gap. In our tests on 44 magnetic insulators of 3d metals, HSE06 missed the measured gap, mostly an edge of absorption, by 0.7 eV on average, and was usually too wide.", "Coordinates of k are in the reciprocal axes of the conventional cell.", "The remaining notes are on the crystal's structure and ground state.", "In our tests on five chlorides and bromides, the gap in r²SCAN with a U was up to 1.5 eV too narrow. We have tested no fluoride, whose gap may be several eV too narrow.", "r²SCAN+U can choose the wrong magnetic order, or give one to a crystal that really has none."], "caution": "Some of these results are doubtful; see the notes after them.", "structure": {"cell": {"a": 5.329, "b": 4.53, "c": 5.463, "beta": 112.94}, "sites": [["Li", "2a", 0, 0, 0], ["Ni", "2d", 0.5, 0, 0.5], ["F", "4e", 0.1748, 0.1781, 0.3611], ["F", "4e", 0.3566, 0.7205, 0.65]], "relaxed_in": "r²SCAN+U (U = 2.4 eV on Ni)", "starting_structure": "a calculated one from the Open Quantum Materials Database"}, "values": {"refractive_index_at_long_wavelengths": 1.73, "electronic_permittivity": 2.98, "refractive_index_at_589_nm": 1.8, "refractive_index_at_589_nm_by_polarisation": {"at 33° from c": 1.75, "along b": 1.8, "at 10° from a": 1.85}, "birefringence_at_long_wavelengths": 0.1, "birefringence_at_589_nm": 0.102, "abbe_number": 10, "onset_of_direct_absorption_at_1_per_μm_eV": 3.18, "onset_above_band_gap_eV": 0.13, "onset_of_direct_absorption_at_10_per_μm_eV": 3.23, "direct_absorption_at_589_nm_per_μm": 0, "efficiency_of_an_ideal_solar_cell_0.5_μm_thick_by_direct_absorption_percent": 2.8}, "ground_state": {"method": "r²SCAN+U", "program": "dft", "energy_above_hull_meV_per_atom": 4, "magnetic_order": "ferromagnetic", "kind_of_order_is_decided_in_this_method": false}, "notes_on_the_results": {"notes": ["Every transition is moved up by 1.69 eV, which makes the least direct gap 3.18 eV, as in HSE06. The band gap in HSE06 is 3.05 eV, and without phonons nothing is absorbed between the two.", "The transition across r²SCAN+U's least direct gap, at a point near k = (0.25, 0, −0.11), is weak: its Kane energy 2|p|²/m is 0.06 eV, as a mean over polarisations. No transition at that point up to 3.0 eV higher has a mean Kane energy of 1 eV. But absorption is strong just above that gap, so the transition across the least direct gap doesn't describe the edge.", "The polarisations' onsets lie close together: their spread, from where one reaches 1 per μm to where all do, is 0.02 eV.", "Up to 10 eV, the mean ε₂, smoothed by 0.1 eV, has peaks of 1.8 at 3.6 eV, 1.6 at 5.1 eV, 3.6 at 6.1 eV and 2.6 at 7.8 eV.", "Sunlight (AM1.5G) offers 1.6 mA/cm² above the band gap of 3.05 eV, of which a film 500 nm thick on a mirror, with no reflection at its front, absorbs 1.1 by direct transitions. With only the radiative loss of a perfect absorber with that gap, a film's efficiency would be 2.8%. That is as uncertain as the absorption near the edge.", "The shift exceeds the gap that it corrects, so the strength of the absorption near the edge is uncertain. Where that absorption is strong, the index is uncertain too, even at long wavelengths. In a magnet one shift for all transitions is crude, and those within an ion's own shell, which colour many such crystals, are missing.", "The remaining notes are on the crystal's structure and ground state.", "The magnetic order is undecided, since the lowest states are too close to rank with confidence.", "The gap depends on the order: in r²SCAN+U and on the same k-points, another state, with opposed spins and no net moment, has a gap that is 0.16 eV wider."]}, "run_times": {"this_property": ["HSE06 single point with band energies (12 atoms, 64 k-points, bands at 2 k-points, spin-polarised): 99 s on 16 vCPUs (Intel Xeon).", "r²SCAN+U single point with independent-particle optics (12 atoms, 336 k-points, 168-point k-mesh for the optics, 90 bands, k·p interpolation between the k-points, spin-polarised): 60 s on 16 vCPUs (Intel Xeon).", "r²SCAN+U single point with independent-particle optics (12 atoms, 336 k-points, 1 k-point for the optics, 26 empty bands, spin-polarised): 44 s on 16 vCPUs (Intel Xeon).", "Together these used 54 vCPU-minutes."]}}